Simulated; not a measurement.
{"series": "Impurities in place of the oxide's cation at interface 1, in a stack of amorphous ZrO₂ between TiN(001) electrodes with 5.2 more O per nm², by the element", "what_changes": "the element", "about": "These values are gathered from the members' own records, and the series may have further members that aren't given here. A pair of members is compared in the methods that have both. The methods disagree on it if two put it in opposite orders, each by more than any stated margin, and it's otherwise too close to tell if one is within that margin. Signs are counted likewise. A percentage is null where the mean size is within the margin. Agreement between methods doesn't show that they're right.", "quantities": [{"quantity": "the formation energy at the electrode's Fermi level, with atoms from their elements, in eV", "methods_and_checks": ["Plane-wave PAW DFT, with waves that fade out about a cutoff of 510 eV and end at 561, a shifted 2×2×1 k-mesh and 0.2 eV of Gaussian smearing, extrapolated to none. The meta-GGA r²SCAN relaxed all the atoms, and so did the screened hybrid HSE06 for a defect that was put over 3.5 Å into the oxide. The other values, with the meta-GGA LAK's and the GGA PBEsol's, are single points on r²SCAN's structures. Each functional's last run had a search for lower electronic states, and a free spin unless a note says otherwise. A hybrid gives the oxide the widest gap of these, and is the least suited to the metal. Against 10 measured barriers for electrons, in stacks with stoichiometric interfaces, HSE06 was 1.34 eV off on average (42% of their size), mostly too low. That failed our check, as it did no better between like cases than predicting no change. Against 8 measured barriers for electrons, in stacks with oxidised interfaces, HSE06 was 0.80 eV off on average (25% of their size), mostly too low. That failed our check, as it did no better between like cases than predicting no change. A defect's shift of the barrier had the measured sign in 9 of 9 cases in HSE06, as a median over sites, though 7 of those medians were under 0.1 eV. No formation energy or size of a shift was checked. The cell is neutral, so any charge on the defect comes from the electrodes, whose Fermi level sets it. Every value is for this cell's 8.6 × 10¹³ defects per cm², with no correction to a lone defect. Inside the oxide that density favours smaller charges, lowers a positive defect's levels and raises a negative one's. No value has vibrations or temperature. The site lies 2.5 Å from the electrode's outer plane at interface 1, where Zr203 had six O and one N."], "members": [{"member": "Al", "note": "In r²SCAN the bonding also changed over 5 Å from the defect (Zr140–O268), which is particular to this model, and the bands' shifts include that dipole.", "HSE06": 2.24, "LAK": 2.06, "r²SCAN": 2.22, "PBEsol": 2.37}, {"member": "La", "HSE06": 0.1, "LAK": 0.42, "r²SCAN": 0.22, "PBEsol": 0.08}, {"member": "Si", "note": "In r²SCAN the bonding also changed over 5 Å from the defect (Zr140–O268), which is particular to this model, and the bands' shifts include that dipole.", "HSE06": 2.87, "LAK": 2.98, "r²SCAN": 2.97, "PBEsol": 2.8}, {"member": "Ti", "note": "In r²SCAN the bonding also changed over 5 Å from the defect (Zr140–O268), which is particular to this model, and the bands' shifts include that dipole.", "HSE06": 1.26, "LAK": 1.06, "r²SCAN": 1.25, "PBEsol": 1.25}], "agreement": {"margin": 0.05, "all methods": {"on_each_member's_sign": {"agree": 4, "disagree": 0}, "on_each_pair's_order": {"agree": 6, "disagree": 0}}, "LAK against HSE06": {"on_each_member's_sign": {"agree": 4, "disagree": 0}, "on_each_pair's_order": {"agree": 6, "disagree": 0}, "mean_difference": 0.0125, "mean_absolute_difference_as_percent_of_the_mean_size": 12.5, "mean_absolute_difference_in_changes_between_members_as_percent_of_their_mean_size": 19.9}, "r²SCAN against HSE06": {"on_each_member's_sign": {"agree": 4, "disagree": 0}, "on_each_pair's_order": {"agree": 6, "disagree": 0}, "mean_difference": 0.0475, "mean_absolute_difference_as_percent_of_the_mean_size": 3.9, "mean_absolute_difference_in_changes_between_members_as_percent_of_their_mean_size": 5.7}, "PBEsol against HSE06": {"on_each_member's_sign": {"agree": 4, "disagree": 0}, "on_each_pair's_order": {"agree": 6, "disagree": 0}, "mean_difference": 0.0075, "mean_absolute_difference_as_percent_of_the_mean_size": 3.6, "mean_absolute_difference_in_changes_between_members_as_percent_of_their_mean_size": 6.6}}}, {"quantity": "the shift of the electron barrier at the nearer interface, in eV", "methods_and_checks": ["Plane-wave PAW DFT, with waves that fade out about a cutoff of 510 eV and end at 561, a shifted 2×2×1 k-mesh and 0.2 eV of Gaussian smearing, extrapolated to none. The meta-GGA r²SCAN relaxed all the atoms, and so did the screened hybrid HSE06 for a defect that was put over 3.5 Å into the oxide. The other values, with the meta-GGA LAK's and the GGA PBEsol's, are single points on r²SCAN's structures. Each functional's last run had a search for lower electronic states, and a free spin unless a note says otherwise. A hybrid gives the oxide the widest gap of these, and is the least suited to the metal. Against 10 measured barriers for electrons, in stacks with stoichiometric interfaces, HSE06 was 1.34 eV off on average (42% of their size), mostly too low. That failed our check, as it did no better between like cases than predicting no change. Against 8 measured barriers for electrons, in stacks with oxidised interfaces, HSE06 was 0.80 eV off on average (25% of their size), mostly too low. That failed our check, as it did no better between like cases than predicting no change. A defect's shift of the barrier had the measured sign in 9 of 9 cases in HSE06, as a median over sites, though 7 of those medians were under 0.1 eV. No formation energy or size of a shift was checked. The cell is neutral, so any charge on the defect comes from the electrodes, whose Fermi level sets it. Every value is for this cell's 8.6 × 10¹³ defects per cm², with no correction to a lone defect. Inside the oxide that density favours smaller charges, lowers a positive defect's levels and raises a negative one's. No value has vibrations or temperature. The site lies 2.5 Å from the electrode's outer plane at interface 1, where Zr203 had six O and one N."], "members": [{"member": "Al", "note": "In r²SCAN the bonding also changed over 5 Å from the defect (Zr140–O268), which is particular to this model, and the bands' shifts include that dipole.", "HSE06": 0.18, "LAK": 0.18, "r²SCAN": 0.17, "PBEsol": 0.16}, {"member": "La", "HSE06": 0.06, "LAK": 0.08, "r²SCAN": 0.07, "PBEsol": 0.07}, {"member": "Si", "note": "In r²SCAN the bonding also changed over 5 Å from the defect (Zr140–O268), which is particular to this model, and the bands' shifts include that dipole.", "HSE06": -0.02, "LAK": -0.01, "r²SCAN": -0.01, "PBEsol": -0.02}, {"member": "Ti", "note": "In r²SCAN the bonding also changed over 5 Å from the defect (Zr140–O268), which is particular to this model, and the bands' shifts include that dipole.", "HSE06": 0.04, "LAK": 0.03, "r²SCAN": 0.03, "PBEsol": 0.02}], "agreement": {"margin": 0.02, "all methods": {"on_each_member's_sign": {"agree": 2, "disagree": 0, "too_close_to_tell": 2}, "on_each_pair's_order": {"agree": 5, "disagree": 0, "too_close_to_tell": 1}}, "LAK against HSE06": {"on_each_member's_sign": {"agree": 3, "disagree": 0, "too_close_to_tell": 1}, "on_each_pair's_order": {"agree": 5, "disagree": 0, "too_close_to_tell": 1}, "mean_difference": 0.005, "mean_absolute_difference_as_percent_of_the_mean_size": 13.3, "mean_absolute_difference_in_changes_between_members_as_percent_of_their_mean_size": 16.1}, "r²SCAN against HSE06": {"on_each_member's_sign": {"agree": 3, "disagree": 0, "too_close_to_tell": 1}, "on_each_pair's_order": {"agree": 5, "disagree": 0, "too_close_to_tell": 1}, "mean_difference": 0.0, "mean_absolute_difference_as_percent_of_the_mean_size": 13.3, "mean_absolute_difference_in_changes_between_members_as_percent_of_their_mean_size": 12.9}, "PBEsol against HSE06": {"on_each_member's_sign": {"agree": 2, "disagree": 0, "too_close_to_tell": 2}, "on_each_pair's_order": {"agree": 5, "disagree": 0, "too_close_to_tell": 1}, "mean_difference": -0.0075, "mean_absolute_difference_as_percent_of_the_mean_size": 16.7, "mean_absolute_difference_in_changes_between_members_as_percent_of_their_mean_size": 17.7}}}]}